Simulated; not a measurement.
{"material": "NiAl(110) on Mo-ended MoC(0001) (tungsten carbide structure)", "family": "metal films on conducting carbides and nitrides", "design": {"metal": "NiAl(110)", "substrate": "MoC(0001):Mo"}, "interface": "NiAl(110) on Mo-ended MoC(0001) (tungsten carbide structure)", "metal_structure": "caesium chloride", "model": "A clean film on a clean face, at 0 K. It is strained to a common cell with at least six of its atoms to a layer, and never to a smaller one or a multiple of that, even where the two lattices match, so it usually meets the face at many different sites. The work of adhesion is the work to part them, or twice the metal's surface energy if that is less. The contact angle follows from it by the Young–Dupré equation.", "method": "r²SCAN+rVV10 with PAW at 450 eV, in the DFT code. The learned potential PET-MAD searched for the face's reconstruction and the film's placing, and DFT relaxed the lowest that it found, with the ceramic's lower half held and the film's outer layers rigid. There is no dipole correction. Each material's crystal and surface energy, and an insulator's band edges, were calculated once beforehand, and aren't among this design's timed runs.", "check_against_measurements": {"summary": "The work of adhesion was compared with published wetting, mostly read at second hand (Samsonov 1980, Xiao 1996, Nicholas 1998, Frage 2002, and others). Nearly all is of liquid drops, whose works were divided by 0.78, the median ratio of the liquids' measured tensions to the calculated surface energies. Only six pairs on these crystals were scored, too few for a verdict. Changes between Ag, Cu, Co and Ni on TiN were 0.89 J/m² off, against 1.68 for predicting none. The one change of substrate was 2.7 J/m² off, against a single doubtful angle for Co on ZrN, so the least change is supported only for a change of metal. On TiN and TiC, Ag, Cu, Co and Sn came out 0.5 to 1.2 J/m² too high. Pairs that reacted in the laboratory or were disputed were left out, though some are allowed here, such as Co on TiC. The angle was not scored, and the height is unchecked. Those six are all on the rock salt structure. Two that were found later, Cu on Mo₂C and Ag on Ti₂SnC, were missed by 0.1 and 0.2 J/m². The second was calculated to wet fully, so its value is just twice silver's surface energy. The other structures are unchecked, as are films of Sb, Bi and compounds.", "properties": {"work of adhesion": {"bar": "missed, with an error in a change of 1.30 J/m² where at most 0.45 was allowed, on 4 independent changes where 8 were needed", "least_change_taken_as_resolved": "1.5 J/m²"}}}, "warnings": ["This face's ending names its highest atoms, or an ionic crystal's highest cation, which needn't make up its whole outer plane.", "The film is perfectly ordered, and none of its elements is let gather at a face. Its contact angle is only formal."], "work_of_adhesion_J_per_m2": 4.0, "work_to_part_J_per_m2": 4.07, "work_to_part_before_sides_relax_J_per_m2": 4.53, "work_to_part_by_PET_MAD_J_per_m2": 3.86, "given_back_as_sides_relax_J_per_m2": {"film": 0.39, "ceramic": 0.07}, "contact_angle_degrees": 0, "metal_surface_energy_J_per_m2": 2.0, "ceramic_surface_energy_mean_of_both_faces_J_per_m2": 5.04, "first_layer_above_highest_ceramic_atom_angstrom": 2.25, "first_layer_to_nearest_ceramic_atom": {"Al–Mo": {"least_angstrom": 2.55, "mean_angstrom": 2.63, "film_atoms": 7, "film_atoms_near_the_least": 7, "near_means_within_angstrom": 0.35}, "Al–C": {"least_angstrom": 3.64, "mean_angstrom": 3.81, "film_atoms": 7, "film_atoms_near_the_least": 6, "near_means_within_angstrom": 0.35}, "Ni–Mo": {"least_angstrom": 2.47, "mean_angstrom": 2.57, "film_atoms": 7, "film_atoms_near_the_least": 7, "near_means_within_angstrom": 0.35}, "Ni–C": {"least_angstrom": 3.52, "mean_angstrom": 3.71, "film_atoms": 7, "film_atoms_near_the_least": 7, "near_means_within_angstrom": 0.35}}, "in_the_top_angstrom_of_a_cell_of_the_bare_face": "1 Mo", "area_angstrom2": 80.4, "film_principal_strains": [0.0303, -0.0338], "angle_as_laid_between_film_shortest_in_plane_bond_and_face_shortest_repeat_degrees": 17.5, "k_mesh": [5, 2, 1], "crystals": ["MoC is indexed in P-6m2, with a = 2.906 Å, c = 2.815 Å, as DFT relaxed it. It started from the Materials Project's entry mp-2305, which PET-MAD relaxed first.", "NiAl is indexed in Pm-3m, with a = 2.857 Å, as DFT relaxed it. It started from the Crystallography Open Database's entry 9008802, which PET-MAD relaxed first."], "structure_relaxed_by_PET_MAD": {"cell_angstrom": [[4.359, 2.517, 0.0], [-10.171, 12.583, 0.0], [0.0, 0.0, 26.062]], "elements": ["Mo", "Mo", "Mo", "Mo", "Mo", "Mo", "Mo", "Mo", "Mo", "Mo", "Mo", "C", "C", "C", "C", "C", "C", "C", "C", "C", "C", "C", "Mo", "Mo", "Mo", "Mo", "Mo", "Mo", "Mo", "Mo", "Mo", "Mo", "Mo", "C", "C", "C", "C", "C", "C", "C", "C", "C", "C", "C", "Mo", "Mo", "Mo", "Mo", "Mo", "Mo", "Mo", "Mo", "Mo", "Mo", "Mo", "C", "C", "C", "C", "C", "C", "C", "C", "C", "C", "C", "Al", "Al", "Al", "Al", "Al", "Al", "Al", "Ni", "Ni", "Ni", "Ni", "Ni", "Ni", "Ni", "Al", "Al", "Al", "Al", "Al", "Al", "Al", "Ni", "Ni", "Ni", "Ni", "Ni", "Ni", "Ni", "Al", "Al", "Al", "Al", "Al", "Al", "Al", "Ni", "Ni", "Ni", "Ni", "Ni", "Ni", "Ni", "Al", "Al", "Al", "Al", "Al", "Al", "Al", "Ni", "Ni", "Ni", "Ni", "Ni", "Ni", "Ni"], "positions_angstrom": [[-7.2, 12.579, 12.19], [-5.844, 10.059, 12.226], [-4.32, 12.585, 12.201], [-4.35, 7.558, 12.252], [-2.918, 10.006, 12.17], [-2.854, 4.982, 12.22], [-1.395, 7.598, 12.162], [-1.53, 2.527, 12.2], [-0.07, 5.026, 12.192], [-10.152, 12.646, 12.22], [1.396, 2.477, 12.222], [-7.252, 10.916, 10.837], [-5.818, 8.389, 10.875], [-4.364, 10.902, 10.86], [-4.324, 5.873, 10.842], [-2.902, 8.366, 10.834], [1.423, 5.868, 10.825], [-1.468, 5.895, 10.833], [2.895, 3.331, 10.874], [-0.015, 3.346, 10.866], [-5.773, 13.444, 10.865], [1.468, 0.835, 10.854], [-7.258, 12.588, 9.419], [-5.81, 10.067, 9.42], [-4.355, 12.586, 9.417], [-4.358, 7.549, 9.422], [-2.907, 10.068, 9.413], [-2.908, 5.036, 9.411], [-1.45, 7.552, 9.405], [-1.458, 2.51, 9.422], [-0.004, 5.03, 9.409], [0.002, -0.0, 9.42], [1.452, 2.515, 9.42], [-7.265, 10.905, 8.069], [-5.812, 8.389, 8.069], [-4.359, 10.905, 8.069], [-4.359, 5.872, 8.069], [-2.906, 8.389, 8.069], [1.453, 5.872, 8.069], [-1.453, 5.872, 8.069], [2.906, 3.356, 8.069], [0.0, 3.356, 8.069], [-5.812, 13.422, 8.069], [1.453, 0.839, 8.069], [-7.265, 12.584, 6.581], [-5.812, 10.068, 6.581], [-4.359, 12.584, 6.581], [-4.359, 7.551, 6.581], [-2.906, 10.068, 6.581], [-2.906, 5.034, 6.581], [-1.453, 7.551, 6.581], [-1.453, 2.518, 6.581], [0.0, 5.034, 6.581], [0.0, 0.001, 6.581], [1.453, 2.518, 6.581], [-7.264, 10.907, 5.5], [-5.811, 8.39, 5.5], [-4.358, 10.907, 5.5], [-4.358, 5.873, 5.5], [-2.905, 8.39, 5.5], [1.454, 5.873, 5.5], [-1.452, 5.873, 5.5], [2.907, 3.357, 5.5], [0.001, 3.357, 5.5], [-5.811, 13.423, 5.5], [1.454, 0.84, 5.5], [-2.48, 11.264, 14.428], [0.026, 10.076, 14.798], [-1.197, 14.535, 14.45], [-6.231, 16.859, 14.465], [-3.842, 15.844, 14.47], [-8.937, 18.176, 14.428], [-7.608, 21.416, 14.411], [-0.132, 12.37, 14.427], [-2.168, 8.786, 14.48], [-3.39, 13.482, 14.486], [-4.052, 18.332, 14.566], [-5.979, 14.354, 14.571], [-6.693, 19.188, 14.508], [-9.986, 20.395, 14.396], [-1.822, 12.924, 16.498], [0.896, 11.868, 16.561], [-4.572, 13.984, 16.532], [-5.492, 18.709, 16.531], [-7.212, 15.088, 16.539], [-8.267, 19.767, 16.488], [-10.998, 20.824, 16.553], [-1.354, 10.616, 16.61], [-8.747, 22.072, 16.596], [-4.003, 11.671, 16.458], [-5.035, 16.345, 16.56], [-2.406, 15.231, 16.516], [-7.668, 17.468, 16.502], [-6.085, 21.022, 16.445], [-2.655, 11.132, 18.542], [0.043, 10.054, 18.542], [-0.995, 14.728, 18.542], [-6.391, 16.885, 18.542], [-3.693, 15.806, 18.542], [-9.09, 17.963, 18.542], [-7.429, 21.559, 18.542], [-0.476, 12.391, 18.542], [-2.136, 8.796, 18.542], [-3.174, 13.469, 18.542], [-4.212, 18.143, 18.542], [-5.872, 14.548, 18.542], [-6.91, 19.222, 18.542], [-9.609, 20.3, 18.542], [-1.825, 12.93, 20.562], [0.874, 11.852, 20.562], [-4.523, 14.009, 20.562], [-5.561, 18.682, 20.562], [-7.222, 15.087, 20.562], [-8.26, 19.761, 20.562], [-10.958, 20.84, 20.562], [-1.306, 10.593, 20.562], [-8.778, 22.098, 20.562], [-4.004, 11.672, 20.562], [-5.042, 16.346, 20.562], [-2.344, 15.267, 20.562], [-7.741, 17.424, 20.562], [-6.08, 21.019, 20.562]]}, "structure_relaxed_by_DFT": {"cell_angstrom": [[4.359, 2.517, 0.0], [-10.171, 12.583, 0.0], [0.0, 0.0, 26.062]], "elements": ["Mo", "Mo", "Mo", "Mo", "Mo", "Mo", "Mo", "Mo", "Mo", "Mo", "Mo", "C", "C", "C", "C", "C", "C", "C", "C", "C", "C", "C", "Mo", "Mo", "Mo", "Mo", "Mo", "Mo", "Mo", "Mo", "Mo", "Mo", "Mo", "C", "C", "C", "C", "C", "C", "C", "C", "C", "C", "C", "Mo", "Mo", "Mo", "Mo", "Mo", "Mo", "Mo", "Mo", "Mo", "Mo", "Mo", "C", "C", "C", "C", "C", "C", "C", "C", "C", "C", "C", "Al", "Al", "Al", "Al", "Al", "Al", "Al", "Ni", "Ni", "Ni", "Ni", "Ni", "Ni", "Ni", "Al", "Al", "Al", "Al", "Al", "Al", "Al", "Ni", "Ni", "Ni", "Ni", "Ni", "Ni", "Ni", "Al", "Al", "Al", "Al", "Al", "Al", "Al", "Ni", "Ni", "Ni", "Ni", "Ni", "Ni", "Ni", "Al", "Al", "Al", "Al", "Al", "Al", "Al", "Ni", "Ni", "Ni", "Ni", "Ni", "Ni", "Ni"], "positions_angstrom": [[-7.196, 12.576, 12.221], [-5.866, 10.073, 12.263], [-4.324, 12.581, 12.236], [-4.341, 7.554, 12.27], [-2.934, 10.009, 12.199], [-2.85, 4.979, 12.244], [-1.411, 7.588, 12.18], [-1.528, 2.528, 12.24], [-0.053, 5.029, 12.234], [-10.158, 12.658, 12.25], [1.395, 2.481, 12.263], [-7.267, 10.916, 10.872], [-5.822, 8.39, 10.919], [-4.367, 10.904, 10.894], [-4.32, 5.868, 10.89], [-2.901, 8.37, 10.86], [1.423, 5.862, 10.869], [-1.457, 5.895, 10.872], [2.888, 3.332, 10.907], [-0.017, 3.344, 10.903], [-5.777, 13.45, 10.899], [1.476, 0.828, 10.893], [-7.259, 12.589, 9.431], [-5.812, 10.065, 9.436], [-4.359, 12.585, 9.431], [-4.357, 7.549, 9.435], [-2.907, 10.067, 9.425], [-2.903, 5.034, 9.427], [-1.447, 7.549, 9.417], [-1.46, 2.51, 9.432], [-0.004, 5.028, 9.426], [0.002, 0.002, 9.434], [1.452, 2.513, 9.434], [-7.265, 10.905, 8.069], [-5.812, 8.389, 8.069], [-4.359, 10.905, 8.069], [-4.359, 5.872, 8.069], [-2.906, 8.389, 8.069], [1.453, 5.872, 8.069], [-1.453, 5.872, 8.069], [2.906, 3.356, 8.069], [0.0, 3.356, 8.069], [-5.812, 13.422, 8.069], [1.453, 0.839, 8.069], [-7.265, 12.584, 6.581], [-5.812, 10.068, 6.581], [-4.359, 12.584, 6.581], [-4.359, 7.551, 6.581], [-2.906, 10.068, 6.581], [-2.906, 5.034, 6.581], [-1.453, 7.551, 6.581], [-1.453, 2.518, 6.581], [0.0, 5.034, 6.581], [0.0, 0.001, 6.581], [1.453, 2.518, 6.581], [-7.264, 10.907, 5.5], [-5.811, 8.39, 5.5], [-4.358, 10.907, 5.5], [-4.358, 5.873, 5.5], [-2.905, 8.39, 5.5], [1.454, 5.873, 5.5], [-1.452, 5.873, 5.5], [2.907, 3.357, 5.5], [0.001, 3.357, 5.5], [-5.811, 13.423, 5.5], [1.454, 0.84, 5.5], [-2.474, 11.276, 14.485], [0.023, 10.075, 14.815], [-1.192, 14.515, 14.502], [-6.25, 16.843, 14.532], [-3.864, 15.851, 14.513], [-8.948, 18.183, 14.499], [-7.636, 21.402, 14.468], [-0.117, 12.384, 14.417], [-2.176, 8.778, 14.486], [-3.407, 13.499, 14.485], [-4.087, 18.35, 14.592], [-5.993, 14.319, 14.562], [-6.69, 19.18, 14.514], [-10.022, 20.379, 14.363], [-1.817, 12.923, 16.527], [0.892, 11.875, 16.578], [-4.58, 13.984, 16.55], [-5.504, 18.714, 16.56], [-7.213, 15.089, 16.551], [-8.283, 19.77, 16.523], [-10.994, 20.822, 16.566], [-1.343, 10.601, 16.654], [-8.759, 22.092, 16.642], [-3.993, 11.678, 16.494], [-5.037, 16.353, 16.603], [-2.416, 15.233, 16.559], [-7.67, 17.465, 16.554], [-6.112, 21.018, 16.484], [-2.659, 11.138, 18.565], [0.04, 10.059, 18.565], [-0.998, 14.733, 18.565], [-6.395, 16.89, 18.565], [-3.697, 15.812, 18.565], [-9.094, 17.969, 18.565], [-7.433, 21.564, 18.565], [-0.479, 12.396, 18.565], [-2.14, 8.801, 18.565], [-3.178, 13.475, 18.565], [-4.216, 18.148, 18.565], [-5.876, 14.553, 18.565], [-6.914, 19.227, 18.565], [-9.612, 20.306, 18.565], [-1.829, 12.935, 20.585], [0.87, 11.857, 20.585], [-4.527, 14.014, 20.585], [-5.565, 18.688, 20.585], [-7.225, 15.093, 20.585], [-8.263, 19.766, 20.585], [-10.962, 20.845, 20.585], [-1.31, 10.598, 20.585], [-8.782, 22.103, 20.585], [-4.008, 11.677, 20.585], [-5.046, 16.351, 20.585], [-2.348, 15.272, 20.585], [-7.744, 17.429, 20.585], [-6.084, 21.025, 20.585]]}, "work_of_adhesion_is_capped": "The calculated work to part is larger than the metal's own work of cohesion, so the work of adhesion is the latter. The work to part is the interface's, and a margin of under about 0.1 J/m² doesn't settle which would break first.", "run_times": ["search of a film's placings with PET-MAD (122 atoms): 57 s on 16 vCPUs (Intel Xeon).", "r²SCAN+rVV10 relaxation of a slab, 5 runs (56 to 122 atoms): 95 to 615 s each on 16 vCPUs (AMD EPYC, Intel Xeon)."]}